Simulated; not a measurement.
{"formula": "Sc5Pt2Sb", "space_group": "I4/mcm", "property": "relaxed structure and formation energy", "method": {"name": "r²SCAN", "program": "dft", "known_error": "On alloys and other crystals with few anions or none in our tests, it missed measured formation enthalpies by 0.05 eV per atom and volumes by 1.5% on average. Its competing phases and elements may have used any of our builds. Put on one zero, their energies agreed within 0.13 meV per atom in nine of ten, but about one magnetic run in fifty ended in another state."}, "notes": ["A learned potential took the relaxation's first steps, and DFT finished it. No distortion of lower symmetry was looked for, except any that an order of spins or orbitals brings, so the crystal may be unstable against one.", "The values with spin–orbit coupling rest on a further run, with no atom moved. All the others leave it out.", "The hull is built from a list of measured and predicted phases of these elements, in the same method. Most of those were relaxed by a learned potential and then loosely by DFT, which in a few left the potential's cell as it was.", "In our tests the cohesive energies of 22 transition metals missed by 0.4 eV per atom on average, and a compound carries its elements' errors in proportion.", "The states at the Fermi level are averaged over about 0.1 eV.", "A label such as Sc1 counts that element's sites, in the structure's order.", "The formation energy is relative to hcp Sc (ferromagnetic in r²SCAN, unlike the real metal; the moments lower that metal by about 40 meV per Sc atom), fcc Pt and rhombohedral Sb.", "Our list of phases has no other structure of this formula, so none was compared."], "structure": {"cell": {"a": 7.233, "c": 12.905}, "sites": [["Sc", "4c", 0, 0, 0], ["Sc", "16l", 0.155, 0.655, 0.1413], ["Pt", "8h", 0.3596, 0.8596, 0], ["Sb", "4a", 0, 0, 0.25]], "relaxed_in": "r²SCAN", "before_relaxation": {"source": "a calculated one, made by putting other elements into a structure from the Materials Project or the Crystallography Open Database and relaxing it with the learned potential PET-OMat", "space_group": "I4/mcm", "cell": {"a": 7.308, "c": 12.826}, "sites": [["Sc", "4c", 0, 0, 0], ["Sc", "16l", 0.1554, 0.6554, 0.1406], ["Pt", "8h", 0.3597, 0.8597, 0], ["Sb", "4a", 0, 0, 0.25]]}}, "values": {"formation_energy_eV_per_atom": -1.044, "energy_above_hull_meV_per_atom": 24, "cohesive_energy_eV_per_atom": 5.3, "band_gap_eV": 0.0, "states_at_fermi_level_per_eV_per_atom": 0.65, "unenhanced_sommerfeld_coefficient_mJ_per_K2_per_mol_of_atoms": 1.52, "density_g_per_cm3": 7.25, "volume_Å3_per_atom": 21.1, "magnetic_order": "none", "formation_energy_with_spin_orbit_eV_per_atom": -1.044, "band_gap_with_spin_orbit_eV": 0.0, "states_at_fermi_level_with_spin_orbit_per_eV_per_atom": 0.66, "dimensions_of_bonding": 3, "is_polar": false, "nearest_neighbours_Å": {"Sc–Pt": 2.78, "Sc–Sb": 3.07}, "neighbours": {"Sc1": "4 Pt at 2.79 Å, 2 Sb at 3.23 Å and 8 Sc at 3.29 Å", "Sc2": "3 Pt (1 at 2.78 and 2 at 2.81 Å), 2 Sb at 3.07 Å and 7 Sc at 3.17 to 3.65 Å", "Pt": "8 Sc (2 at 2.78, 2 at 2.79 and 4 at 2.81 Å) and 1 Pt at 2.87 Å", "Sb": "10 Sc (8 at 3.07 and 2 at 3.23 Å)"}, "lowest_mixture_of_other_formulas": [{"formula": "Sc3Pt2", "space_group": "P-3m1", "share_of_atoms": 0.417, "formation_energy_eV_per_atom": -1.157, "structure_is_from": "OQMD"}, {"formula": "Sc5Sb3", "space_group": "Pnma", "share_of_atoms": 0.333, "formation_energy_eV_per_atom": -0.973, "structure_is_from": "the Materials Project"}, {"formula": "Sc2Pt", "space_group": "Pnma", "share_of_atoms": 0.25, "formation_energy_eV_per_atom": -1.047, "structure_is_from": "the Materials Project"}], "energy_above_that_mixture_meV_per_atom": 24}, "notes_on_the_results": {"notes": ["No lower state came from starting with parallel or opposed spins."]}, "run_times": {"relaxation_and_ground_state": ["The learned potential PET-MAD, first guess at the structure, which DFT may not use (16 atoms): 13 s on 4 vCPUs (AMD EPYC).", "r²SCAN single point, 12 runs: from 9 s (16 atoms, 5×5×5 k-mesh, light settings) to 1.9 min (32 atoms, 64 k-points, spin-polarised, light settings) on 4 vCPUs, summing to 10 min.", "r²SCAN relaxation (16 atoms, 5×5×5 k-mesh, 7 steps): 28 s on 4 vCPUs (AMD EPYC 9R45).", "r²SCAN single point with band energies (16 atoms, 147 k-points, bands at 70 k-points): 27 s on 4 vCPUs (AMD EPYC 9R45).", "r²SCAN single point with density of states (16 atoms, 75 k-points, 600-point k-mesh for the density of states): 18 s on 4 vCPUs (AMD EPYC 9R45).", "r²SCAN+SOC single point with density of states (16 atoms, 75 k-points, 600-point k-mesh for the density of states): 43 s on 16 vCPUs (AMD EPYC).", "Together these used 57 vCPU-minutes."]}}